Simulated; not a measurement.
{"formula": "YPd3Au2", "space_group": "Cmmm", "property": "relaxed structure and formation energy", "method": {"name": "r²SCAN", "program": "dft", "known_error": "On alloys and other crystals with few anions or none in our tests, it missed measured formation enthalpies by 0.05 eV per atom and volumes by 1.5% on average. Its competing phases and elements may have used any of our builds. Put on one zero, their energies agreed within 0.13 meV per atom in nine of ten, but about one magnetic run in fifty ended in another state."}, "notes": ["A learned potential took the relaxation's first steps, and DFT finished it. No distortion of lower symmetry was looked for, except any that an order of spins or orbitals brings, so the crystal may be unstable against one.", "The values with spin–orbit coupling rest on a further run, with no atom moved. All the others leave it out.", "The hull is built from a list of measured and predicted phases of these elements, in the same method. Most of those were relaxed by a learned potential and then loosely by DFT, which in a few left the potential's cell as it was.", "In our tests the cohesive energies of 22 transition metals missed by 0.4 eV per atom on average, and a compound carries its elements' errors in proportion.", "The states at the Fermi level are averaged over about 0.1 eV.", "A label such as Pd1 counts that element's sites, in the structure's order.", "The formation energy is relative to hcp Y (ferromagnetic in r²SCAN, unlike the real metal; the moments lower that metal by about 40 meV per Y atom), fcc Pd (ferromagnetic in r²SCAN, unlike the real metal; the moments lower that metal by about 10 meV per Pd atom) and fcc Au.", "Our list of phases has no other structure of this formula, so none was compared."], "values": {"formation_energy_eV_per_atom": -0.649, "energy_above_hull_meV_per_atom": 0, "cohesive_energy_eV_per_atom": 4.53, "band_gap_eV": 0.0, "states_at_fermi_level_per_eV_per_atom": 0.29, "unenhanced_sommerfeld_coefficient_mJ_per_K2_per_mol_of_atoms": 0.68, "density_g_per_cm3": 12.81, "volume_Å3_per_atom": 17.33, "magnetic_order": "none", "formation_energy_with_spin_orbit_eV_per_atom": -0.649, "band_gap_with_spin_orbit_eV": 0.0, "states_at_fermi_level_with_spin_orbit_per_eV_per_atom": 0.3, "dimensions_of_bonding": 3, "is_polar": false, "nearest_neighbours_Å": {"Pd–Au": 2.86, "Y–Pd": 2.87}, "neighbours": {"Y": "8 Pd (4 at 2.87 and 4 at 2.93 Å) and 4 Au at 2.95 Å [cuboctahedron]", "Pd1": "4 Y at 2.87 Å, 4 Au at 2.89 Å and 4 Pd at 2.99 Å [cuboctahedron]", "Pd2": "6 Au (2 at 2.86 and 4 at 2.87 Å), 4 Pd (2 at 2.89 and 2 at 2.99 Å) and 2 Y at 2.93 Å [cuboctahedron]", "Au": "8 Pd (2 at 2.86, 4 at 2.87 and 2 at 2.89 Å), 2 Y at 2.95 Å and 2 Au at 2.95 Å [cuboctahedron]"}, "shortest_distances_of_other_pairs_Å": {"Y–Y": 3.98}, "lowest_mixture_of_other_formulas": [{"formula": "Y2Pd5Au", "space_group": "Pbam", "share_of_atoms": 0.364, "formation_energy_eV_per_atom": -0.907, "structure_is_from": "Alexandria"}, {"formula": "YPd6Au5", "space_group": "Cmmm", "share_of_atoms": 0.364, "formation_energy_eV_per_atom": -0.391, "structure_is_from": "OQMD"}, {"formula": "YPd2Au3", "space_group": "Imm2", "share_of_atoms": 0.273, "formation_energy_eV_per_atom": -0.63, "structure_is_by_analogy": true}], "energy_above_that_mixture_meV_per_atom": -5}, "structure": {"cell": {"a": 4.144, "b": 12.612, "c": 3.98}, "sites": [["Y", "2a", 0, 0, 0], ["Pd", "2c", 0.5, 0, 0.5], ["Pd", "4j", 0, 0.1704, 0.5], ["Au", "4i", 0, 0.3334, 0]], "relaxed_in": "r²SCAN", "before_relaxation": {"source": "a calculated one from the Alexandria database", "space_group": "Cmmm", "cell": {"a": 4.18, "b": 12.708, "c": 4.025}, "sites": [["Y", "2a", 0, 0, 0], ["Pd", "2c", 0.5, 0, 0.5], ["Pd", "4j", 0, 0.17, 0.5], ["Au", "4i", 0, 0.3331, 0]]}}, "notes_on_the_results": {"notes": ["The relaxed crystal is itself among the listed phases, one from Alexandria.", "No lower state came from starting with parallel spins."]}, "run_times": {"relaxation_and_ground_state": ["The learned potential PET-MAD, first guess at the structure, which DFT may not use (6 atoms): 10 s on 4 vCPUs (Intel Xeon).", "r²SCAN single point, 5 runs (6 atoms): from 8 s (288 k-points, light settings) to 16 s (864 k-points) on 4 vCPUs (AMD EPYC), summing to 59 s.", "r²SCAN relaxation (6 atoms, 405 k-points, 5 steps): 16 s on 4 vCPUs (AMD EPYC).", "r²SCAN relaxation (6 atoms, 864 k-points, 4 steps): 11 s on 16 vCPUs (AMD EPYC).", "r²SCAN single point with band energies (6 atoms, 400 k-points, bands at 351 k-points): 10 s on 16 vCPUs (AMD EPYC).", "r²SCAN single point with density of states (6 atoms, 192 k-points, 1,536-point k-mesh for the density of states): 15 s on 4 vCPUs (AMD EPYC).", "r²SCAN+SOC single point with density of states (6 atoms, 192 k-points, 1,536-point k-mesh for the density of states): 16 s on 16 vCPUs (AMD EPYC).", "Together these used 17 vCPU-minutes."]}}